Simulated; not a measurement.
{"formula": "Y2FeAlC", "space_group": "P4/mmm", "property": "orbital make-up of the electronic states", "method": {"name": "r²SCAN, with Löwdin's projections of the states", "program": "our DFT code", "known_error": "In our tests on 61 crystals, our DFT code and VASP agreed within 0.05 eV on a centre and 1 point on a share nine times in ten, but another choice of orbitals often changes a share by 10 to 60% of itself, and typically moves a centre by 0.1 eV, or by 0.3 for an early metal's d and 0.7 for a metal's p."}, "notes": ["Our DFT code projects the states on free atoms' orbitals, made orthogonal by Löwdin's method, and our own script averages over energy, so counts and shares are approximate.", "A shell's centre is the mean energy of the middle 80% of its filled states, over all its element's atoms, and its marks are the means around their 10% and 90% points. Its count includes its share of the bonds, so a formally empty shell has one too.", "Energies are from the Fermi level, and states are counted down to −12 eV, or −17 for Y 4d, Al 3p and C 2p. A shell may have gaps between its marks, so its centre is a mean and needn't be a level. Weight in a distant band can pull a mark far out, and the centre too.", "Densities of states are of both spins, and are converged to about 5%, except beside narrow peaks and in dips. Those at the Fermi level are averaged over about 0.1 eV, so beside a steep edge they take in its tail.", "The rest of the states lies in shells that aren't named, such as most elements' outer s, or in no orbital, as between the atoms. Most metals' empty p shells aren't projected on, so their neighbours' counts and shares take in part of that weight.", "The d shell of Y is wide enough to take in part of the neighbours' states, so its weight in the filled states and at the Fermi level can be too high.", "The remaining notes are on the crystal's structure and ground state.", "r²SCAN puts the magnetic metals Cr, Fe and Co too low in energy beside many of their compounds, so one that has been made can seem unstable, most of all where that element is among its competing phases.", "r²SCAN can give a metal moments that are too large, or that the real one lacks, and can choose the wrong order."], "structure": {"cell": {"a": 4.999, "c": 3.759}, "sites": [["Y", "2e", 0, 0.5, 0.5], ["Fe", "1a", 0, 0, 0], ["Al", "1c", 0.5, 0.5, 0], ["C", "1b", 0, 0, 0.5]], "relaxed_in": "r²SCAN", "starting_structure": "a calculated one from the Open Quantum Materials Database"}, "values": {"filled_shells": {"Y 4d": {"electrons_per_atom": 2.1, "centre_eV": -2.22, "lower_mark_eV": -6.3, "upper_mark_eV": -0.4}, "Fe 3d": {"electrons_per_atom": 6.6, "centre_eV": -2.33, "lower_mark_eV": -4.3, "upper_mark_eV": -0.6}, "Al 3p": {"electrons_per_atom": 2.3, "centre_eV": -1.69, "lower_mark_eV": -3.7, "upper_mark_eV": -0.4}, "C 2p": {"electrons_per_atom": 3.4, "centre_eV": -2.98, "lower_mark_eV": -4.9, "upper_mark_eV": -1.3}}, "states_at_the_fermi_level_per_eV_per_atom": 0.44, "mean_states_per_eV_per_atom_in_ranges_from_the_fermi_level": {"−1.5 to 0 eV": 0.72, "−0.3 to 0 eV": 0.52, "0 to 0.3 eV": 0.35, "0 to 1.5 eV": 0.43}, "shares_at_the_fermi_level_percent": {"Y 4d": 44, "Al 3p": 22, "Fe 3d": 21, "C 2p": 7, "the rest": 7}, "states_at_the_fermi_level_per_eV_per_atom_of_its_element": {"Y 4d": 0.48, "Fe 3d": 0.45, "Al 3p": 0.47, "C 2p": 0.15}}, "ground_state": {"method": "r²SCAN", "program": "our DFT code", "energy_above_hull_meV_per_atom": 77, "magnetic_order": "antiferromagnetic"}, "notes_on_the_results": {"notes": ["Within 1.5 eV of the Fermi level the density of states, per eV and atom and averaged over about 0.1 eV, is highest (1.02) at −1.20 eV. Within 1.5 eV of the Fermi level it is lowest (0.27) at +1.05 eV."]}, "run_times": {"this_property": ["Our DFT code, r²SCAN single point with density of states (10 atoms, 245 k-points, 1,521-point k-mesh for the density of states, spin-polarised): 18 s on 16 vCPUs (AMD EPYC)."]}}